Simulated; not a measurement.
{"formula": "CaAg2O4", "space_group": "I4_1/a", "property": "point defect", "of": {"defect": "Ag on Ca's site"}, "method": {"name": "HSE06 supercell at one k-point, with the atoms held where r²SCAN left them after a search in PBEsol, and corrected for its size, with a higher spin's energy counted from its closed shell's by a second code", "program": "VASP 6.6.1, with our DFT code for the band gap and the permittivities, our DFT code for the energy of a higher spin against its closed shell, and pydefect 0.10.1 for the correction", "known_error": "This sort of defect wasn't checked systematically, but donors' levels deeper than 0.1 eV were 0.3 eV from measured ones on average, and anion vacancies' 0.5 eV. None of those checks against measurement had a state whose energy was counted from its closed shell's by a second code, as one is here."}, "notes": ["Charges from +3 to −1 were calculated, in a supercell of 70 atoms whose images lie 10.1 Å apart. There, at one mean-value k-point, away from Γ, VASP relaxed 20 defect structures with PBEsol, and then, with r²SCAN, the best at each charge that the defect held. A relaxation stops, often at its first step in the second functional, once it is predicted to gain under 4 meV more in the first or 8 meV in the second, and that gain is counted. One that runs out of steps may have up to 50 meV left. The size correction (after Kumagai and Oba) uses a static permittivity of 10.5 to 13.5 by axis.", "VASP then ran HSE06 on four of the defect's structures and on the perfect cell, with the atoms held. Those are the states that were stable in r²SCAN or might become so, with any other spin that lay lowest in PBEsol but that neither of the two could hold, and the hybrid hasn't tested any other charge. The valence-band top is the perfect cell's highest level, moved by r²SCAN's step from its k-point to the true top, and the gap of 2.5 eV is HSE06's by our DFT code.", "The remaining notes are on the crystal's structure and ground state.", "In our tests on oxides and fluorides of Cu or Ag that is beyond divalent, the gap in r²SCAN was typically 45 to 65% narrower than HSE06's, which may itself be too wide."], "caution": "Some of these results are doubtful; see the notes after them.", "values": {"host_band_gap_eV": 2.48, "stable_charges": [2, 1, 0, -1], "transition_levels": [{"charges": "+2/+1", "above_valence_band_eV": 0.15, "below_conduction_band_eV": 2.33}, {"charges": "+1/0", "above_valence_band_eV": 0.77, "below_conduction_band_eV": 1.71}, {"charges": "0/-1", "above_valence_band_eV": 1.88, "below_conduction_band_eV": 0.6}]}, "structure": {"origin_choice": 2, "cell": {"a": 5.939, "c": 10.056}, "sites": [["Ag", "8c", 0, 0, 0], ["Ca", "4b", 0, 0.25, 0.625], ["O", "16f", 0.1488, 0.0456, 0.8233]], "relaxed_in": "r²SCAN", "starting_structure": "a calculated one from the Materials Project"}, "ground_state": {"method": "r²SCAN", "program": "our DFT code", "energy_above_hull_meV_per_atom": 0, "magnetic_order": "none"}, "notes_on_the_results": {"notes": ["As the Fermi level rises through the gap, the defect's charge goes from +2 to +1, then 0, then −1. (+2/+1) lies 0.15 eV above the valence-band top and 2.33 eV below the conduction-band bottom. (+1/0) lies 0.77 eV above the valence-band top and 1.71 eV below the conduction-band bottom. (0/−1) lies 1.88 eV above the valence-band top and 0.60 eV below the conduction-band bottom.", "At a charge of +1, with two unpaired electrons and 58% of the atoms' spin on one Ag and two O, it has 6 O at 2.22 to 2.49 Å, where Ca had 8 O at 2.47 to 2.50 Å (of which 2 O are now 2.81 Å away), and lies 0.3 Å off the site. At a charge of 0, with one unpaired electron and 45% of the atoms' spin on one Ag, it has 8 O at 2.29 to 2.62 Å, where Ca had 8 O at 2.47 to 2.50 Å. At a charge of +2, with one unpaired electron and 59% of the atoms' spin on two O, it has 6 O at 2.13 to 2.41 Å, where Ca had 8 O at 2.47 to 2.50 Å (of which 2 O are now 2.75 Å away), and lies 0.3 Å off the site. At a charge of −1, it has 8 O at 2.43 to 2.56 Å, where Ca had 8 O at 2.47 to 2.50 Å.", "Where a closed shell's last filled and first empty orbitals lay close in energy and were at least partly localised, our DFT code relaxed it in r²SCAN both without spin and as a triplet. For the charge of +1, where they lay 0.42 eV apart, the triplet was then relaxed in VASP too, and there it lies 0.04 eV higher than the closed shell. So the spin at +1 is unsure in r²SCAN. Our DFT code then ran HSE06 on both spins, each held at its own structure in r²SCAN. The higher spin's energy is VASP's for the closed shell plus our DFT code's difference, and its atoms' spins are our DFT code's, by Hirshfeld's partition. In HSE06 the triplet at +1 is 0.01 eV lower than the closed shell, and takes its place. That is too near for HSE06 to settle the spin. No state with opposed spins and no net moment was sought.", "Where Ag has a partly filled d or f shell, its levels are less sure, since its structures and spins come from semilocal functionals, and a hybrid too can misplace such a shell. That near the valence-band top, and at so high a charge, (+2/+1) may not lie in the gap at all, given the error of the correction for the cell's size.", "Each charge's spin was chosen at a k-point that splits degenerate levels, and in PBEsol unless another came close there or a triplet was run as above, so a higher one may be the true one. Only the nearest neighbours are listed, so longer bonds may be left out.", "HSE06 often makes so wide a gap too narrow, by a few tenths of an eV or, in the widest, by over 2 eV, so levels may lie further from one edge or both than is given, and one just inside the true gap may be missed.", "The remaining notes are on the crystal's structure and ground state.", "Learned potentials relaxed some other structures of this formula and put them higher, and DFT didn't calculate them, so one may still be lower."]}, "run_times": {"this_property": ["Our DFT code, r²SCAN single point (14 atoms, 4×4×4 k-mesh): 6 s on 4 vCPUs (Intel Xeon Platinum 8488C).", "Our DFT code, HSE06 single point with band energies (14 atoms, 5×5×5 k-mesh, bands at 2 k-points): 89 s on 16 vCPUs (Intel Xeon).", "Our DFT code, r²SCAN single point with band energies (14 atoms, 5×5×5 k-mesh, bands at 4 k-points): 15 s on 4 vCPUs (Intel Xeon).", "Our DFT code, r²SCAN DFPT Γ-point phonons, permittivity and Born charges with their ground state (14 atoms, 128 k-points, further k-points of its own for the field's response): 41 s on 16 vCPUs (AMD EPYC).", "pydefect, finite-size charge corrections, 28 runs: 2 to 4 s each on 4 vCPUs, summing to 72 s.", "Our DFT code, r²SCAN relaxation of a supercell's atoms, to compare its spins, 2 runs (70 atoms, 1 k-point): 61 s (2 steps) and 7.2 min (spin-polarised, 4 steps) on 4 vCPUs (Intel Xeon).", "Our DFT code, HSE06 single point of a supercell, to compare its spins, 2 runs (70 atoms, 1 k-point): 5.1 min and 15 min (spin-polarised) on 4 vCPUs (Intel Xeon).", "Its runs, timed or not, include those on the perfect crystal, and the semilocal search for the defect's structures."]}}